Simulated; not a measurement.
{"formula": "Cs2MoS4", "space_group": "Pnma", "property": "large polarons", "method": {"name": "r²SCAN+rVV10, by Fröhlich's model and Feynman's solution of it, from the band masses, the Born charges and the vibrations at Γ, with the response to a field in r²SCAN", "program": "dft", "known_error": "In our tests on six simple semiconductors and halides, the electrons' coupling lay within 20% of the value that follows from measurements in five (listed by Devreese, arXiv:cond-mat/0004497) and was half of it in CuCl (whose measured phonon we took from memory), and holes, edges of d or f bands and compounds of Pb, Bi or Po weren't tested."}, "notes": ["Masses are in electron masses, at the polar phonons' energy from each band edge, and α is the Fröhlich coupling. The model leaves out short-range forces, which can trap a carrier whatever its α.", "Here k is in the reciprocal vectors of the cell that is given.", "The remaining notes are on the crystal's structure and ground state.", "The gap in r²SCAN+rVV10 is typically 20 to 30% too narrow, by our tests."], "structure": {"cell": {"a": 10.013, "b": 7.2, "c": 12.705}, "sites": [["Cs", "4c", 0.0377, 0.25, 0.168], ["Cs", "4c", 0.3405, 0.25, 0.8962], ["Mo", "4c", 0.2507, 0.25, 0.5786], ["S", "4c", 0.209, 0.25, 0.4097], ["S", "4c", 0.467, 0.25, 0.6073], ["S", "8d", 0.1611, 0.0034, 0.6492]], "relaxed_in": "r²SCAN+rVV10", "starting_structure": "a measured one from the Crystallography Open Database"}, "values": {"electron_frohlich_coupling": 3.36, "electron_polaron_binding_meV": 58, "electron_polaron_mass_m_e": 2.8, "hole_frohlich_coupling": 4.38, "hole_polaron_binding_meV": 78, "hole_polaron_mass_m_e": null, "mean_longitudinal_polar_phonon_meV": 17}, "ground_state": {"method": "r²SCAN+rVV10", "program": "dft", "energy_above_hull_meV_per_atom": 0, "magnetic_order": "none"}, "notes_on_the_results": {"notes": ["ε∞ is 4.01 and ε₀ is 6.54, and 1/ε∞ − 1/ε₀, as a mean over directions, is 0.0965. The longitudinal polar modes that screen most lie between 9 and 63 meV. One mean stands for them only roughly.", "Electrons, at Γ: the conductivity mass is 1.3, and α uses ⟨√m⟩² = 1.3. Summed over the polar modes, α is 3.36, and with a mean phonon of 17 meV the length √(ħ/2mω) is 13.3 Å. The polaron is bound by 58.4 meV, and its mass is 2.8. Another valley at the zone-boundary point k = (0, 0.5, 0.5), 0.12 eV further from the gap, is left out.", "Holes, at Γ: the conductivity mass is 2.0, and α uses ⟨√m⟩² = 2.2, over 2 bands. Summed over the polar modes, α is 4.38, and with a mean phonon of 17 meV the length √(ħ/2mω) is 10.2 Å. The polaron is bound by 77.6 meV, and its mass is 7.4. With the band's anisotropy, the coupling adds to the polaron's mass, to first order, as α = 5.32 would in a round band. The bands' mixing, which is left out, would make the polaron heavier. By direction and band, the masses run from about 0.86 to 12 or more, so one mass stands for them only roughly. The band is no ellipsoid, and by a rough estimate its warping could change the polaron's mass by over a fifth. So the polaron's mass counts as no value.", "Each band within 0.12 eV of an edge is calculated out to 0.4 Å⁻¹ from it, and interpolated smoothly between the calculated directions. The conductivity mass is from the carriers' mean squared speed in those bands, by Boltzmann's weights. Their kT is set to two fifths of the phonons' energy, so that a parabolic band's current would be carried at that energy.", "For the coupling and the range of masses, a band is taken as a parabola in each direction, which understates α and the polaron's mass where it flattens further out. Where it doesn't reach the phonons' energy, the parabola is fitted where it comes nearest to that, and is rough. In the coupling, a split-off band counts by its Boltzmann factor at 300 K, or is left out if it's over 0.04 eV away and flat in some direction. A polaron's mass is the conductivity mass times the factor that Feynman's whole solution gives for the ellipsoid that best fits its band."]}, "run_times": {"this_property": ["r²SCAN+rVV10 finite-difference Γ-point phonons with their ground state (28 atoms, 24 k-points): 13 s on one H100 GPU.", "r²SCAN DFPT permittivity and Born charges with their ground state (28 atoms, 24 k-points, further k-points of its own for the field's response): 5.9 min on 4 vCPUs (Intel Xeon Platinum 8375C).", "r²SCAN+rVV10 single point with band energies, 4 runs (28 atoms, 12 k-points): from 11 s (bands at 4 k-points) to 58 s (bands at 56 k-points) on 16 vCPUs (Intel Xeon), summing to 96 s.", "Together these used 49 vCPU-minutes and 13 s of an H100."]}}